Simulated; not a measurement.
{"material": "Er on Ge(111)", "family": "semiconductors under one contact", "design": {"semiconductor": "Ge", "face": "(111)", "contact": "Er"}, "name": "Er on Ge(111)", "semiconductor": "Ge", "semiconductor_face": "(111)", "contact": "Er", "contact_structure": "hcp", "contact_space_group": "P6_3/mmc", "spin": "none, so any magnetic order is left out", "terminating_element": null, "segregated_element": null, "method": "Periodic cells of alternating semiconductor and contact, each with two interfaces and its own orientation of the contact, which takes the strain. The learned potential PET-MAD chose each cell's endings and arrangement. Our DFT code then relaxed all but the semiconductor's middle in r²SCAN (PAW, 480 eV). A barrier joins r²SCAN's Fermi level to the bulk's HSE06 band edges through the electrostatic potential in that middle, with spin–orbit coupling in the valence edge. It and the interface energy are means of the cell's two interfaces. The interface energy is against the bulk semiconductor and the strained contact, whose strain energy is the learned potential's, at the chemical potentials given, and against the pure element for any added atoms. A relaxation has settled once its forces are under 0.12 eV/Å and the next step promises under 0.03 eV, or once they are under 0.35 eV/Å and two steps have gained under 0.03 eV.", "check_against_measurements": {"summary": "The calculated electron barriers were compared with 84 published values, for cleanly laid metals and a few silicides on 16 semiconductors, and their difference between two semiconductors under one contact was 0.42 eV off (root mean square), or 0.38 eV without two partly finished cases. Diamond, SiC, GaN and ZnO were then set aside, as their barriers had been 0.6 to 1.2 eV off in separate checks of changing the contact, and on the other eleven it was 0.30 eV off, against 0.58 eV for predicting none, with barriers that were 0.16 eV too low on average, and nearly 0.4 eV on ZnS, ZnTe and CdTe. The difference between two contacts on one III–V crystal was worse than predicting none, and so was that between two nitrides or other such compounds on Si or Ge. On Ge, counting a later comparison, six of the seven contacts that were calculated under 0.35 eV measure 0.49 to 0.60. The ordered alloys, InAs, GaSb, AlSb, AlP, BP, BAs, BeTe, CdSe, the polar faces of CdS, compound contacts on any of these but Si and Ge, hole barriers, interface energies and the effect of changing the face are unchecked.", "properties": {"electron barrier": {"bar": "missed, with an error in a change of 0.42 eV, against a bar of 0.40 and 1.50 for predicting no change, once two partly finished cases are counted", "least_change_taken_as_resolved": "0.45 eV"}}, "failed": {"a barrier's change between two contacts on one III–V crystal": "an error in a change of 0.22 eV, against a bar of 0.40 and 0.17 for predicting no change", "a barrier's change between two nitrides or other such compounds on Si or Ge": "an error in a change of 0.36 eV, against a bar of 0.40 and 0.26 for predicting no change"}}, "known_limit": "In the comparison with measurements, six of the seven contacts on Ge whose electron barriers were calculated under 0.35 eV measure 0.49 to 0.60 eV. So a low calculated electron barrier on Ge, or a high one for holes, is probably not a real contact's. Where our DFT code holds a lanthanide's 4f shell in the core, it uses pslibrary's PAW files with an added f projector. That projector was set by agreement with VASP, so a repeat in VASP isn't wholly independent.", "notes": ["the 4f electrons of Er are held in the core, as for a trivalent atom", "every interface is clean and at 0 K; the search lets the outer 3 to 4 Å of each crystal mix, which for a reactive metal can take up most or all of the contact, as that may be only 11 Å thick", "the search is short and can miss the lowest arrangement, and the barriers have no image lowering or band bending", "VASP supplied the band edges' small steps from the k-mesh to the true extrema, and the spin–orbit shift", "the learned potential was given Y in place of Er", "the k-mesh is shifted to leave out the zone's centre, so states at a band's very edge aren't sampled; a negative barrier means that the Fermi level lies in the band, and its size is rough"], "caution": "Some of these results are doubtful; see the notes after them.", "electron_barrier_eV": 0.3, "hole_barrier_eV": 0.35, "hse06_band_gap_eV": 0.65, "interface_energy_J_per_m2": -2.04, "values_are": "means over the cells", "cells_without_a_result": 0, "barrier_standard_error_eV": 0.12, "barrier_standard_error_is": "from the difference between a cell's two interfaces", "chemical_potentials_against_the_elements_eV": {"Ge": 0.0, "Er": 0.0}, "cells": [{"contact_face": "(0001)", "contact_strains_percent": [-3.0, -3.0], "area_angstrom2": 41.8, "formula": "Er23Ge51", "electron_barrier_eV": 0.23, "hole_barrier_eV": 0.42, "interface_energy_J_per_m2": -2.18, "rough_electron_barriers_at_the_semiconductors_upper_and_lower_faces_from_the_field_in_its_middle_eV": [0.44, 0.02], "k_mesh": [4, 4, 1], "largest_force_eV_per_angstrom": 0.083, "relaxation_settled": true, "thickest_mixed_layer_angstrom": 4.7, "contact_atoms": 23, "contact_atoms_over_3.6_angstrom_from_the_semiconductors": 9, "structure_from_the_learned_potential": {"lattice_angstrom": [[0.0, 6.951, 0.0], [-6.02, -3.476, 0.0], [-1.315, -1.871, 44.658]], "species": ["Er", "Er", "Er", "Er", "Ge", "Ge", "Er", "Er", "Er", "Ge", "Ge", "Ge", "Ge", "Ge", "Ge", "Ge", "Ge", "Ge", "Ge", "Ge", "Ge", "Ge", "Ge", "Ge", "Ge", "Ge", "Ge", "Ge", "Ge", "Ge", "Ge", "Ge", "Ge", "Ge", "Ge", "Ge", "Ge", "Ge", "Ge", "Ge", "Ge", "Ge", "Ge", "Ge", "Ge", "Ge", "Ge", "Ge", "Ge", "Ge", "Ge", "Er", "Ge", "Ge", "Ge", "Ge", "Er", "Er", "Er", "Ge", "Ge", "Ge", "Er", "Er", "Er", "Er", "Er", "Er", "Er", "Er", "Er", "Er", "Er", "Er"], "cartesian_positions_angstrom": [[-3.222, -0.519, -18.148], [-3.204, 2.782, -17.581], [-6.112, -2.157, -18.054], [-6.462, 1.445, -16.944], [-1.886, 0.907, -15.878], [-4.016, 4.732, -15.855], [-5.94, -3.406, -14.03], [-2.066, 3.388, -14.116], [-3.996, 0.032, -14.104], [-3.988, 2.307, -12.045], [-1.995, 5.776, -12.108], [-6.012, -1.134, -12.07], [-6.016, 3.479, -11.05], [-3.986, -0.014, -11.055], [-1.989, 3.485, -11.055], [-1.998, 3.476, -8.607], [-4.005, -0.003, -8.606], [-6.015, 3.473, -8.603], [-6.012, 1.155, -7.792], [-2.001, 1.158, -7.792], [-4.007, 4.632, -7.792], [-2.007, 1.158, -5.325], [-4.013, -2.317, -5.325], [0.0, 4.634, -5.325], [0.0, 2.317, -4.506], [-2.007, 5.793, -4.506], [-4.013, 2.317, -4.506], [0.0, 2.317, -2.048], [-2.007, -1.158, -2.048], [-4.013, 2.317, -2.048], [-4.013, 0.0, -1.229], [0.0, 6.951, -1.229], [-2.007, 3.476, -1.229], [-4.013, 0.0, 1.229], [0.0, 0.0, 1.229], [-2.007, 3.476, 1.229], [-2.007, 1.158, 2.048], [-4.013, 4.634, 2.048], [0.0, 4.634, 2.048], [-2.007, 1.158, 4.506], [-4.013, -2.317, 4.506], [0.0, 4.634, 4.506], [0.0, 2.317, 5.325], [-2.007, 5.793, 5.325], [-4.013, 2.317, 5.325], [-2.01, 5.8, 7.786], [-4.029, 2.325, 7.786], [-6.027, -1.177, 7.79], [-0.011, 6.835, 8.697], [-3.996, 0.04, 8.693], [-2.04, 3.512, 8.69], [-6.02, -1.762, 10.746], [-4.038, 0.427, 11.236], [-1.99, 3.882, 11.23], [-1.764, -0.361, 11.824], [-4.255, 3.094, 11.825], [-6.038, 1.33, 13.207], [-3.737, -1.622, 13.606], [-2.292, 1.845, 13.672], [-5.979, -1.066, 15.422], [-4.317, 0.88, 15.535], [-1.788, 4.165, 15.509], [-6.059, 3.274, 16.488], [-2.856, 2.101, 17.729], [-3.347, -1.319, 17.238], [-6.092, 0.42, 18.108], [-4.613, 4.47, 20.072], [-1.561, 6.406, 20.069], [-4.517, 1.039, 21.14], [-1.567, 2.915, 21.186], [-3.014, 2.015, 24.297], [-0.139, 3.685, 24.324], [-3.094, -1.443, 23.31], [-0.023, 0.199, 23.217]]}, "structure_relaxed_in_r2scan": {"lattice_angstrom": [[0.0, 6.951, 0.0], [-6.02, -3.476, 0.0], [-1.334, -1.919, 44.09]], "species": ["Er", "Er", "Er", "Er", "Ge", "Ge", "Er", "Er", "Er", "Ge", "Ge", "Ge", "Ge", "Ge", "Ge", "Ge", "Ge", "Ge", "Ge", "Ge", "Ge", "Ge", "Ge", "Ge", "Ge", "Ge", "Ge", "Ge", "Ge", "Ge", "Ge", "Ge", "Ge", "Ge", "Ge", "Ge", "Ge", "Ge", "Ge", "Ge", "Ge", "Ge", "Ge", "Ge", "Ge", "Ge", "Ge", "Ge", "Ge", "Ge", "Ge", "Er", "Ge", "Ge", "Ge", "Ge", "Er", "Er", "Er", "Ge", "Ge", "Ge", "Er", "Er", "Er", "Er", "Er", "Er", "Er", "Er", "Er", "Er", "Er", "Er"], "cartesian_positions_angstrom": [[-3.135, -0.554, -17.938], [-3.184, 2.814, -17.527], [-6.1, -2.232, -17.913], [-6.289, 1.224, -16.924], [-1.933, 1.089, -15.741], [-4.065, 4.727, -15.721], [-5.987, -3.515, -14.035], [-2.032, 3.448, -14.044], [-4.029, 0.062, -14.052], [-4.013, 2.324, -12.035], [-2.002, 5.797, -12.074], [-6.041, -1.145, -12.089], [-6.018, 3.488, -11.05], [-4.01, -0.012, -11.055], [-1.999, 3.484, -11.043], [-2.018, 3.481, -8.598], [-4.028, 0.004, -8.604], [-6.032, 3.481, -8.603], [-6.022, 1.158, -7.791], [-2.01, 1.157, -7.792], [-4.017, 4.634, -7.79], [-2.007, 1.158, -5.325], [-4.013, -2.317, -5.325], [0.0, 4.634, -5.325], [0.0, 2.317, -4.506], [-2.007, 5.793, -4.506], [-4.013, 2.317, -4.506], [0.0, 2.317, -2.048], [-2.007, -1.158, -2.048], [-4.013, 2.317, -2.048], [-4.013, 0.0, -1.229], [0.0, 6.951, -1.229], [-2.007, 3.476, -1.229], [-4.013, 0.0, 1.229], [0.0, 0.0, 1.229], [-2.007, 3.476, 1.229], [-2.007, 1.158, 2.048], [-4.013, 4.634, 2.048], [0.0, 4.634, 2.048], [-2.007, 1.158, 4.506], [-4.013, -2.317, 4.506], [0.0, 4.634, 4.506], [0.0, 2.317, 5.325], [-2.007, 5.793, 5.325], [-4.013, 2.317, 5.325], [-1.994, 5.833, 7.801], [-4.018, 2.351, 7.796], [-6.015, -1.162, 7.802], [0.017, 6.854, 8.734], [-3.993, 0.053, 8.708], [-2.001, 3.526, 8.693], [-5.992, -1.714, 10.758], [-4.059, 0.466, 11.275], [-1.963, 3.895, 11.239], [-1.72, -0.337, 11.791], [-4.249, 3.086, 11.822], [-6.05, 1.312, 13.26], [-3.672, -1.637, 13.55], [-2.312, 1.813, 13.662], [-5.922, -1.128, 15.268], [-4.313, 0.889, 15.493], [-1.887, 4.083, 15.454], [-6.061, 3.339, 16.56], [-2.96, 2.064, 17.731], [-3.335, -1.34, 17.195], [-6.173, 0.33, 17.911], [-4.588, 4.453, 19.958], [-1.552, 6.372, 19.939], [-4.528, 1.024, 20.856], [-1.585, 2.922, 21.003], [-3.018, 2.04, 23.945], [-0.162, 3.674, 23.983], [-3.112, -1.403, 23.07], [-0.0, 0.18, 22.971]]}}, {"contact_face": "(0001)", "contact_strains_percent": [-1.2, -1.2], "area_angstrom2": 97.6, "formula": "Er45Ge112", "electron_barrier_eV": 0.37, "hole_barrier_eV": 0.28, "interface_energy_J_per_m2": -1.89, "rough_electron_barriers_at_the_semiconductors_upper_and_lower_faces_from_the_field_in_its_middle_eV": [0.47, 0.28], "k_mesh": [4, 4, 1], "largest_force_eV_per_angstrom": 0.057, "relaxation_settled": true, "thickest_mixed_layer_angstrom": 4.6, "contact_atoms": 45, "contact_atoms_over_3.6_angstrom_from_the_semiconductors": 9, "structure_from_the_learned_potential": {"lattice_angstrom": [[-2.007, 10.427, 0.0], [-8.027, -6.951, 0.0], [-2.709, -2.372, 39.82]], "species": ["Er", "Er", "Er", "Er", "Er", "Er", "Er", "Er", "Er", "Ge", "Ge", "Ge", "Ge", "Ge", "Er", "Er", "Er", "Er", "Er", "Er", "Ge", "Ge", "Ge", "Er", "Ge", "Er", "Er", "Ge", "Ge", "Ge", "Ge", "Er", "Ge", "Ge", "Ge", "Ge", "Ge", "Ge", "Ge", "Ge", "Ge", "Ge", "Ge", "Ge", "Ge", "Ge", "Ge", "Ge", "Ge", "Ge", "Ge", "Ge", "Ge", "Ge", "Ge", "Ge", "Ge", "Ge", "Ge", "Ge", "Ge", "Ge", "Ge", "Ge", "Ge", "Ge", "Ge", "Ge", "Ge", "Ge", "Ge", "Ge", "Ge", "Ge", "Ge", "Ge", "Ge", "Ge", "Ge", "Ge", "Ge", "Ge", "Ge", "Ge", "Ge", "Ge", "Ge", "Ge", "Ge", "Ge", "Ge", "Ge", "Ge", "Ge", "Ge", "Ge", "Ge", "Ge", "Ge", "Ge", "Ge", "Ge", "Ge", "Ge", "Ge", "Ge", "Ge", "Ge", "Ge", "Ge", "Ge", "Ge", "Ge", "Ge", "Ge", "Ge", "Ge", "Ge", "Ge", "Ge", "Er", "Ge", "Ge", "Ge", "Ge", "Ge", "Ge", "Ge", "Er", "Er", "Er", "Er", "Er", "Er", "Er", "Ge", "Ge", "Ge", "Ge", "Er", "Er", "Er", "Er", "Er", "Er", "Er", "Er", "Er", "Er", "Er", "Er", "Er", "Er", "Er", "Er", "Er", "Er"], "cartesian_positions_angstrom": [[-1.504, 6.577, -17.152], [-2.87, -2.647, -17.157], [-4.326, 4.248, -17.205], [-6.84, 1.848, -17.181], [-5.611, -4.862, -16.936], [-6.328, -1.552, -16.491], [-1.101, 3.103, -16.503], [-3.568, 0.735, -16.577], [-0.165, -0.348, -16.586], [-7.864, 0.401, -14.883], [-4.271, -2.958, -14.641], [-2.217, -1.289, -14.572], [-3.796, 2.986, -14.587], [-7.309, -5.232, -14.495], [-3.565, 6.05, -14.303], [-6.614, 3.763, -14.233], [-5.469, 0.467, -13.167], [-1.866, 1.329, -13.299], [-8.334, -2.088, -13.137], [-9.499, 2.001, -13.064], [-5.889, 5.927, -12.538], [-5.533, -2.488, -12.542], [-2.36, 6.504, -11.736], [-2.703, -2.058, -11.572], [-6.999, 2.638, -11.577], [-6.473, -5.073, -11.369], [-4.072, 3.806, -11.342], [-3.61, 0.759, -10.917], [-1.167, 2.992, -10.983], [-8.001, 0.283, -11.158], [-0.864, 0.199, -10.881], [-5.952, -1.297, -10.036], [-3.977, 6.895, -8.989], [-6.06, 3.395, -8.952], [-6.031, -3.665, -8.672], [-1.966, 3.462, -8.677], [-3.891, 0.072, -8.531], [-10.091, 3.432, -8.58], [-8.083, 0.058, -8.604], [-4.063, 4.633, -7.922], [-3.932, -2.44, -7.819], [-7.984, 4.503, -7.81], [-2.121, 8.045, -7.797], [-6.011, 1.203, -7.794], [-8.01, -2.349, -7.775], [-1.937, 1.226, -7.684], [-8.027, -2.317, -5.325], [-2.007, 8.11, -5.325], [-6.02, 1.158, -5.325], [-8.027, 4.634, -5.325], [-2.007, 1.158, -5.325], [-4.013, 4.634, -5.325], [-4.013, -2.317, -5.325], [-6.02, -1.158, -4.506], [-8.027, 2.317, -4.506], [-4.013, 2.317, -4.506], [-6.02, 5.793, -4.506], [-8.027, -4.634, -4.506], [-2.007, 5.793, -4.506], [-2.007, -1.158, -4.506], [-6.02, -1.158, -2.048], [-8.027, 2.317, -2.048], [-4.013, 2.317, -2.048], [-6.02, 5.793, -2.048], [-8.027, -4.634, -2.048], [-2.007, 5.793, -2.048], [-2.007, -1.158, -2.048], [-4.013, 0.0, -1.229], [-6.02, 3.476, -1.229], [-2.007, 3.476, -1.229], [-4.013, 6.951, -1.229], [-6.02, -3.476, -1.229], [-8.027, 0.0, -1.229], [-2.007, 10.427, -1.229], [-4.013, 0.0, 1.229], [-6.02, 3.476, 1.229], [-2.007, 3.476, 1.229], [-4.013, 6.951, 1.229], [-6.02, -3.476, 1.229], [-8.027, 0.0, 1.229], [0.0, 0.0, 1.229], [-2.007, 1.158, 2.048], [-4.013, 4.634, 2.048], [-8.027, -2.317, 2.048], [-2.007, 8.11, 2.048], [-4.013, -2.317, 2.048], [-6.02, 1.158, 2.048], [-8.027, 4.634, 2.048], [-2.007, 1.158, 4.506], [-4.013, 4.634, 4.506], [-8.027, -2.317, 4.506], [-2.007, 8.11, 4.506], [-4.013, -2.317, 4.506], [-6.02, 1.158, 4.506], [-8.027, 4.634, 4.506], [-8.027, -4.634, 5.325], [-2.007, 5.793, 5.325], [-6.02, -1.158, 5.325], [-8.027, 2.317, 5.325], [-2.007, -1.158, 5.325], [-4.013, 2.317, 5.325], [-6.02, 5.793, 5.325], [-4.051, 2.339, 7.741], [-2.055, -1.153, 7.784], [-7.994, -4.601, 7.794], [-8.066, 2.222, 7.798], [-6.08, -1.096, 7.797], [-6.066, 5.854, 7.821], [-1.936, 5.842, 7.81], [-0.029, -0.007, 8.514], [-6.085, 3.493, 8.519], [-2.032, 3.448, 8.569], [-3.991, 6.953, 8.616], [-4.043, 0.056, 8.635], [-6.043, -3.366, 8.722], [-7.993, -0.0, 8.898], [-9.957, 3.234, 10.932], [-6.137, 3.641, 10.944], [-2.32, 2.77, 10.956], [-3.807, 0.754, 11.026], [-9.01, -1.687, 11.119], [-3.765, 7.029, 11.056], [-6.248, -3.114, 11.154], [-8.272, 4.864, 11.78], [-9.421, 1.024, 11.899], [-3.956, 4.604, 11.915], [-6.062, 1.363, 12.166], [-2.026, -0.644, 12.324], [-4.673, -1.149, 13.247], [-2.773, 2.345, 13.729], [-6.208, 4.27, 13.749], [-3.602, 7.052, 13.866], [-7.143, -3.563, 13.842], [-9.572, 3.266, 13.954], [-7.901, 0.174, 14.149], [-5.398, 1.651, 14.708], [-1.58, 4.858, 14.692], [-2.241, -0.407, 14.944], [-4.437, -3.54, 14.926], [-6.345, -1.612, 16.826], [-4.28, 4.36, 16.675], [-7.15, 2.118, 16.961], [-3.838, 0.831, 17.071], [-1.055, 3.068, 16.986], [-7.754, 5.438, 17.043], [-2.996, -2.5, 17.15], [-1.712, 6.641, 17.068], [-2.43, 10.104, 17.218], [-4.378, -1.115, 20.204], [-7.111, -3.381, 20.0], [-5.632, 5.882, 19.917], [-1.772, 1.261, 20.142], [-8.414, 3.551, 19.922], [-5.044, 2.453, 19.808], [-3.004, 8.171, 20.067], [-7.61, 0.037, 19.75], [-2.366, 4.665, 19.762]]}, "structure_relaxed_in_r2scan": {"lattice_angstrom": [[-2.007, 10.427, 0.0], [-8.027, -6.951, 0.0], [-2.795, -2.345, 39.21]], "species": ["Er", "Er", "Er", "Er", "Er", "Er", "Er", "Er", "Er", "Ge", "Ge", "Ge", "Ge", "Ge", "Er", "Er", "Er", "Er", "Er", "Er", "Ge", "Ge", "Ge", "Er", "Ge", "Er", "Er", "Ge", "Ge", "Ge", "Ge", "Er", "Ge", "Ge", "Ge", "Ge", "Ge", "Ge", "Ge", "Ge", "Ge", "Ge", "Ge", "Ge", "Ge", "Ge", "Ge", "Ge", "Ge", "Ge", "Ge", "Ge", "Ge", "Ge", "Ge", "Ge", "Ge", "Ge", "Ge", "Ge", "Ge", "Ge", "Ge", "Ge", "Ge", "Ge", "Ge", "Ge", "Ge", "Ge", "Ge", "Ge", "Ge", "Ge", "Ge", "Ge", "Ge", "Ge", "Ge", "Ge", "Ge", "Ge", "Ge", "Ge", "Ge", "Ge", "Ge", "Ge", "Ge", "Ge", "Ge", "Ge", "Ge", "Ge", "Ge", "Ge", "Ge", "Ge", "Ge", "Ge", "Ge", "Ge", "Ge", "Ge", "Ge", "Ge", "Ge", "Ge", "Ge", "Ge", "Ge", "Ge", "Ge", "Ge", "Ge", "Ge", "Ge", "Ge", "Ge", "Ge", "Er", "Ge", "Ge", "Ge", "Ge", "Ge", "Ge", "Ge", "Er", "Er", "Er", "Er", "Er", "Er", "Er", "Ge", "Ge", "Ge", "Ge", "Er", "Er", "Er", "Er", "Er", "Er", "Er", "Er", "Er", "Er", "Er", "Er", "Er", "Er", "Er", "Er", "Er", "Er"], "cartesian_positions_angstrom": [[-1.468, 6.548, -16.877], [-2.8, -2.73, -16.924], [-4.222, 4.287, -16.977], [-6.65, 1.893, -16.934], [-5.494, -4.921, -16.775], [-6.249, -1.627, -15.843], [-1.045, 3.1, -16.331], [-3.46, 0.677, -16.396], [-0.013, -0.422, -16.384], [-7.888, 0.631, -14.729], [-4.208, -3.363, -14.384], [-2.183, -1.325, -14.438], [-3.783, 2.901, -14.446], [-7.291, -5.238, -14.388], [-3.511, 6.005, -14.118], [-6.591, 3.805, -14.061], [-5.492, 0.69, -13.05], [-1.831, 1.256, -13.202], [-8.455, -1.976, -13.077], [-9.521, 2.055, -12.869], [-5.701, 5.754, -12.234], [-5.68, -2.161, -12.783], [-2.429, 6.545, -11.563], [-2.846, -2.004, -11.643], [-6.953, 2.792, -11.383], [-6.474, -4.813, -11.515], [-3.906, 3.709, -11.309], [-3.622, 0.74, -10.868], [-1.117, 2.99, -10.951], [-8.001, 0.326, -11.132], [-0.805, 0.236, -10.832], [-5.976, -1.286, -10.115], [-4.003, 6.958, -9.056], [-6.126, 3.378, -8.926], [-6.047, -3.636, -8.724], [-1.956, 3.451, -8.669], [-3.925, 0.04, -8.497], [-10.102, 3.424, -8.54], [-8.08, 0.035, -8.59], [-4.066, 4.664, -7.991], [-3.976, -2.446, -7.818], [-8.02, 4.54, -7.803], [-2.129, 8.026, -7.796], [-6.028, 1.175, -7.788], [-7.995, -2.35, -7.776], [-1.96, 1.208, -7.682], [-8.027, -2.317, -5.325], [-2.007, 8.11, -5.325], [-6.02, 1.158, -5.325], [-8.027, 4.634, -5.325], [-2.007, 1.158, -5.325], [-4.013, 4.634, -5.325], [-4.013, -2.317, -5.325], [-6.02, -1.158, -4.506], [-8.027, 2.317, -4.506], [-4.013, 2.317, -4.506], [-6.02, 5.793, -4.506], [-8.027, -4.634, -4.506], [-2.007, 5.793, -4.506], [-2.007, -1.158, -4.506], [-6.02, -1.158, -2.048], [-8.027, 2.317, -2.048], [-4.013, 2.317, -2.048], [-6.02, 5.793, -2.048], [-8.027, -4.634, -2.048], [-2.007, 5.793, -2.048], [-2.007, -1.158, -2.048], [-4.013, 0.0, -1.229], [-6.02, 3.476, -1.229], [-2.007, 3.476, -1.229], [-4.013, 6.951, -1.229], [-6.02, -3.476, -1.229], [-8.027, 0.0, -1.229], [-2.007, 10.427, -1.229], [-4.013, 0.0, 1.229], [-6.02, 3.476, 1.229], [-2.007, 3.476, 1.229], [-4.013, 6.951, 1.229], [-6.02, -3.476, 1.229], [-8.027, 0.0, 1.229], [0.0, 0.0, 1.229], [-2.007, 1.158, 2.048], [-4.013, 4.634, 2.048], [-8.027, -2.317, 2.048], [-2.007, 8.11, 2.048], [-4.013, -2.317, 2.048], [-6.02, 1.158, 2.048], [-8.027, 4.634, 2.048], [-2.007, 1.158, 4.506], [-4.013, 4.634, 4.506], [-8.027, -2.317, 4.506], [-2.007, 8.11, 4.506], [-4.013, -2.317, 4.506], [-6.02, 1.158, 4.506], [-8.027, 4.634, 4.506], [-8.027, -4.634, 5.325], [-2.007, 5.793, 5.325], [-6.02, -1.158, 5.325], [-8.027, 2.317, 5.325], [-2.007, -1.158, 5.325], [-4.013, 2.317, 5.325], [-6.02, 5.793, 5.325], [-4.043, 2.327, 7.747], [-2.037, -1.156, 7.79], [-7.991, -4.599, 7.794], [-8.054, 2.208, 7.806], [-6.076, -1.105, 7.797], [-6.058, 5.844, 7.817], [-1.925, 5.84, 7.806], [-0.011, -0.004, 8.511], [-6.068, 3.484, 8.512], [-2.029, 3.445, 8.567], [-3.978, 6.936, 8.601], [-4.029, 0.04, 8.627], [-6.029, -3.38, 8.712], [-7.988, -0.022, 8.913], [-9.967, 3.26, 10.937], [-6.102, 3.644, 10.938], [-2.219, 2.741, 10.963], [-3.768, 0.736, 11.035], [-8.998, -1.679, 11.149], [-3.709, 6.977, 11.042], [-6.248, -3.041, 11.141], [-8.273, 4.903, 11.743], [-9.414, 1.007, 11.884], [-3.923, 4.632, 11.939], [-6.005, 1.402, 12.2], [-2.059, -0.773, 12.286], [-4.695, -1.096, 13.321], [-2.736, 2.369, 13.674], [-6.251, 4.315, 13.671], [-3.613, 7.085, 13.835], [-7.112, -3.537, 13.774], [-9.579, 3.262, 13.844], [-7.846, 0.226, 14.113], [-5.33, 1.825, 14.701], [-1.565, 4.894, 14.594], [-2.241, -0.306, 14.877], [-4.392, -3.562, 14.875], [-6.363, -1.661, 16.703], [-4.306, 4.335, 16.572], [-7.179, 2.146, 16.82], [-3.858, 0.858, 16.976], [-1.061, 3.058, 16.843], [-7.755, 5.49, 16.975], [-2.946, -2.417, 16.98], [-1.699, 6.622, 16.942], [-2.354, 10.115, 17.037], [-4.38, -1.161, 19.903], [-7.19, -3.388, 19.806], [-5.632, 5.895, 19.677], [-1.78, 1.244, 19.914], [-8.407, 3.521, 19.642], [-5.043, 2.47, 19.55], [-2.968, 8.147, 19.782], [-7.563, 0.034, 19.482], [-2.354, 4.652, 19.556]]}}], "notes_on_the_results": {"notes": ["at electron barriers under 0.28 eV the Fermi level is inside r²SCAN's own conduction band, whose electrons may hold the barrier up", "in all of its cells the two crystals have mixed, so the interface isn't abrupt: the barrier there is that of the mixed layer found, and not of the contact's own crystal and face, and the interface energy includes the heat of that reaction, as far as this thin cell and short search let it go"]}, "run_times": ["structure search with the learned potential PET-MAD, 2 runs (74 to 157 atoms): 381 to 968 s each on 16 vCPUs (AMD EPYC).", "r²SCAN relaxation in our DFT code, 2 runs (74 to 157 atoms): 155 to 501 s each on 16 vCPUs (AMD EPYC).", "r²SCAN single point in our DFT code (74 atoms): 428 s on 16 vCPUs (Intel Xeon).", "r²SCAN single point in our DFT code (157 atoms): 508 s on 60 vCPUs (Intel Xeon)."]}